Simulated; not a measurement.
{"formula": "CsEuBrCl2", "space_group": "P4/mbm", "property": "Bader charges", "method": {"name": "r²SCAN+rVV10, with Bader's analysis of the density", "program": "our DFT code", "known_error": "In our tests on over 100 crystals, our DFT code's and VASP's mean charges of an element differed by 0.01 e in the median, and by about 0.3 e at most, in perchlorates, where our DFT code's match a calculation with all the electrons."}, "notes": ["A Bader charge is not an oxidation state: in a salt it's usually smaller, and in an alloy it also counts how the atoms share the space.", "Our own script averages the atoms' charges, and gives any maximum of the density on a bond between two like atoms of a non-metal or metalloid to those atoms.", "The remaining notes are on the crystal's structure and ground state.", "r²SCAN can make the volume of a compound of divalent Eu 5% too small.", "r²SCAN puts europium's filled 4f states too high, so the real gap may be much wider than r²SCAN's.", "r²SCAN+rVV10 can choose the wrong magnetic order, or give one to a crystal that really has none."], "structure": {"cell": {"a": 7.677, "c": 5.976}, "sites": [["Cs", "2c", 0, 0.5, 0.5], ["Eu", "2a", 0, 0, 0], ["Br", "2b", 0, 0, 0.5], ["Cl", "4g", 0.1799, 0.6799, 0]], "relaxed_in": "r²SCAN+rVV10", "starting_structure": "a calculated one, made by putting other elements into a structure from the Materials Project or the Crystallography Open Database and relaxing it with the learned potential PET-OMat"}, "values": {"mean_charges_e": {"Cs": 0.87, "Eu": 1.56, "Br": -0.8, "Cl": -0.82}, "mean_basin_volumes_Å3": {"Cs": 40.5, "Eu": 20.2, "Br": 43.1, "Cl": 35.9}}, "ground_state": {"method": "r²SCAN+rVV10", "program": "our DFT code", "energy_above_hull_meV_per_atom": 24, "magnetic_order": "ferromagnetic"}, "run_times": {"this_property": ["Our DFT code, r²SCAN+rVV10 single point with Bader charges (10 atoms, 128 k-points, spin-polarised): 71 s on 4 vCPUs (AMD EPYC)."]}}